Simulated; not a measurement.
{"material": "amorphous Ge₃₉Sb₂₈Se₂₀Te₁₃", "family": "infrared chalcogenide glasses", "design": {"base": "Ge", "second": "Sb", "second_percent": 28, "third": "Se", "third_percent": 20, "fourth": "Te", "fourth_percent": 13}, "nominal_atomic_percent": {"Ge": 39.0, "Sb": 28.0, "Se": 20.0, "Te": 13.0}, "method": "One cell of this glass, which learned potentials quenched from the melt and DFT then relaxed. One cell's values scatter about the glass's. The melts were cooled under a load, which was chosen to bring six trial glasses near their measured densities. So fast a quench leaves more disorder than a real glass has, and the composition may really crystallise or unmix. VASP then calculated the cells in r²SCAN+rVV10 at one k-point, without spin. A cell counts as relaxed if no force is over 0.15 eV/Å. A learned potential proposes how the ions follow a strain or a field, and directions in which it slides are pinned. That can leave one cell's modulus a fifth too high. The moduli are Voigt's averages, an upper bound. Neighbours are counted within 0.4 Å of the sum of their covalent radii but not across four-membered rings, and their means are over the atoms. The mean bond length averages each kind of bond's median. The formation energy is from the elements' crystals and molecules, whose runs had their own cutoff and k-meshes, with no correction. The electrons' responses are plain r²SCAN's. The spectrum is of independent electrons on a finer mesh, with the empty bands raised by HSE06's shift. Tauc's line is fitted where α is 100,000 to 400,000 per cm. The index is at 1550 nm, from that spectrum alone. The index leaves out the defects' absorption, below the Tauc gap or under 0.25 eV in r²SCAN. A nearly gapless cell's index can be a fifth from the others'.", "check_against_measurements": {"summary": "Against measurements on chalcogenide films and glasses, this method's mean error, and its root-mean-square error in a change, were: density 3% low and 4% (32 cases, and 1 with no value); Young's modulus 14% low and 20% (32 cases); index 7% high and 11% (18 cases); dielectric constant κ 4% high and 24% (8 cases, and 2 with no value); Tauc gap 22% low and 29% (27 cases). Over amorphous materials of all sorts, they were 1% high and 2% for 50 bond lengths, and 1% high and 13% for 53 coordination numbers. Between like materials the Tauc gap did no better than predicting no change. There were too few cases to judge dielectric constant κ. No formation energy or thermal conductivity was compared.", "properties": {"density": {"bar": "met", "least_change_taken_as_resolved": "10%"}, "Young's modulus": {"bar": "missed, with an error in a change of 20%, against a bar of 13% and 44% for predicting no change", "least_change_taken_as_resolved": "22%"}, "refractive index": {"bar": "missed, with an error in a change of 11%, against a bar of 3.5% and 22% for predicting no change", "least_change_taken_as_resolved": "13%"}, "mean bond length": {"bar": "missed, with an error in a change of 2.7% among films, against a bar of 2% and 22% for predicting no change", "least_change_taken_as_resolved": "4%"}, "mean coordination number": {"bar": "missed, with an error in a change of 13% (15% among films), against a bar of 10% and 69% for predicting no change", "least_change_taken_as_resolved": "17%"}}, "failed": {"Tauc gap, between like materials": "an error in a change of 29%, against a bar of 9% and 24% for predicting no change"}}, "atoms_in_the_cell": {"Ge": 39, "Sb": 28, "Se": 20, "Te": 13}, "density_g_per_cm3": 5.432, "youngs_modulus_gpa": 36.394, "mean_coordination": 3.16, "mean_bond_length_angstrom": 2.633, "formation_energy_ev_per_atom": 0.026, "static_dielectric_constant": 26.248, "refractive_index": 4.642, "tauc_gap_ev": 0.53, "bulk_modulus_gpa": 24.449, "shear_modulus_gpa": 14.536, "electronic_dielectric_constant": 17.473, "hse06_gap_between_levels_at_gamma_ev": 0.67, "failures": [], "structure_from_the_learned_potential": {"cubic_cell_side_angstrom": 14.335, "positions_angstrom": {"Ge": [[9.661, 6.222, 6.514], [5.889, 5.915, 13.845], [0.89, 4.546, 6.056], [9.866, 12.168, 1.174], [5.595, 2.959, 3.866], [7.124, 4.027, 12.571], [2.144, 10.357, 6.693], [13.476, 7.645, 13.903], [12.427, 13.721, 8.69], [10.295, 5.245, 0.502], [0.724, 7.672, 1.484], [4.197, 2.009, 0.322], [3.035, 7.559, 0.622], [3.697, 4.648, 4.177], [13.412, 1.423, 5.841], [8.348, 10.579, 2.683], [12.95, 6.692, 4.591], [1.265, 4.041, 3.659], [11.585, 4.915, 5.646], [6.793, 9.06, 1.407], [10.649, 1.323, 11.058], [0.186, 11.838, 6.664], [1.869, 8.488, 5.158], [4.195, 4.995, 11.009], [7.395, 1.525, 12.365], [0.592, 8.746, 10.134], [4.451, 8.761, 2.228], [0.02, 1.872, 3.574], [6.545, 13.999, 4.879], [13.687, 9.551, 12.156], [8.072, 10.028, 5.092], [12.386, 10.885, 5.743], [9.91, 8.598, 5.921], [4.88, 12.455, 8.247], [13.876, 0.602, 10.278], [12.668, 4.572, 0.968], [14.105, 5.728, 2.659], [2.675, 9.559, 8.958], [0.357, 6.934, 6.305]], "Sb": [[13.32, 13.771, 12.64], [10.757, 10.295, 7.823], [11.133, 0.17, 6.393], [4.167, 11.81, 5.691], [8.552, 0.398, 3.048], [1.289, 14.251, 6.258], [8.69, 12.128, 6.663], [0.627, 9.791, 3.141], [3.17, 8.949, 12.656], [3.301, 0.582, 11.259], [11.996, 6.111, 10.008], [5.34, 7.424, 11.547], [5.749, 9.439, 6.249], [4.325, 7.488, 8.635], [11.691, 8.964, 3.937], [6.97, 9.854, 13.215], [9.041, 4.679, 2.887], [7.27, 2.689, 1.776], [0.447, 1.683, 13.654], [4.291, 7.489, 4.577], [13.162, 3.566, 7.409], [10.313, 7.958, 11.652], [0.447, 11.496, 13.637], [13.156, 8.084, 8.253], [7.646, 0.148, 10.028], [7.453, 5.734, 5.199], [2.329, 5.486, 9.181], [9.248, 5.809, 9.081]], "Se": [[6.352, 4.301, 10.263], [1.532, 1.432, 9.353], [10.726, 13.338, 10.333], [3.637, 11.461, 10.075], [7.066, 11.535, 8.683], [12.654, 2.557, 11.031], [4.547, 0.858, 3.977], [7.372, 6.692, 1.296], [13.744, 5.284, 13.288], [2.359, 0.333, 0.365], [13.868, 11.812, 8.963], [1.312, 6.786, 11.274], [4.673, 10.95, 13.59], [11.327, 12.689, 4.536], [3.819, 5.289, 0.625], [3.324, 3.001, 12.369], [9.412, 4.845, 12.484], [10.816, 3.218, 4.118], [11.536, 10.228, 11.477], [8.651, 11.816, 13.423]], "Te": [[8.385, 8.433, 9.542], [3.14, 10.993, 2.513], [9.233, 2.305, 9.098], [5.624, 0.025, 13.462], [1.133, 13.883, 3.456], [5.082, 0.809, 8.939], [3.288, 3.743, 6.687], [9.713, 1.079, 13.474], [6.983, 3.163, 6.122], [12.789, 1.906, 1.422], [11.007, 7.786, 0.598], [12.656, 11.248, 1.133], [6.621, 12.642, 2.486]]}}, "structure_relaxed_by_dft": {"cubic_cell_side_angstrom": 14.257, "positions_angstrom": {"Ge": [[9.645, 6.179, 6.463], [5.703, 5.726, 13.756], [0.93, 4.445, 5.961], [9.881, 12.024, 1.323], [5.447, 2.986, 3.726], [6.98, 3.814, 12.551], [2.092, 10.378, 6.722], [13.45, 7.568, 13.845], [12.193, 13.86, 8.7], [10.335, 5.217, 0.472], [0.747, 7.569, 1.525], [4.285, 1.596, 0.103], [3.059, 7.426, 0.664], [3.632, 4.777, 3.957], [13.247, 1.398, 5.823], [8.337, 10.449, 2.711], [12.882, 6.641, 4.563], [1.286, 3.866, 3.548], [11.553, 4.849, 5.614], [6.815, 8.871, 1.407], [10.615, 1.57, 11.116], [0.147, 11.903, 6.722], [1.882, 8.465, 5.209], [4.157, 4.906, 10.933], [7.39, 1.348, 12.044], [0.542, 8.654, 10.068], [4.48, 8.633, 2.289], [14.198, 1.751, 3.542], [6.412, 13.952, 4.919], [13.594, 9.428, 12.099], [8.03, 9.989, 5.135], [12.341, 10.872, 5.784], [9.922, 8.567, 5.909], [4.852, 12.462, 8.31], [13.826, 0.648, 10.295], [12.641, 4.463, 0.96], [14.028, 5.612, 2.681], [2.604, 9.566, 8.962], [0.383, 6.839, 6.286]], "Sb": [[13.222, 13.369, 12.616], [10.721, 10.245, 7.859], [10.886, 0.283, 6.376], [4.146, 11.798, 5.792], [8.485, 0.395, 3.171], [1.293, 0.023, 6.304], [8.718, 12.133, 6.635], [0.664, 9.715, 3.167], [3.329, 8.818, 12.608], [3.147, 0.578, 10.897], [11.714, 6.22, 10.073], [5.504, 7.305, 11.447], [5.764, 9.508, 6.389], [4.236, 7.475, 8.572], [11.707, 8.954, 3.94], [7.128, 9.709, 13.133], [8.989, 4.525, 2.69], [7.161, 2.498, 1.679], [0.509, 1.38, 13.561], [4.382, 7.501, 4.741], [13.143, 3.537, 7.409], [9.982, 8.141, 11.59], [0.723, 11.296, 13.43], [13.004, 8.032, 8.178], [7.794, 0.452, 9.399], [7.531, 5.799, 4.939], [2.303, 5.409, 9.045], [9.022, 5.889, 9.033]], "Se": [[6.306, 4.105, 10.185], [1.353, 1.763, 9.191], [10.419, 13.495, 10.377], [3.595, 11.442, 10.127], [7.121, 11.831, 8.883], [12.715, 2.573, 11.359], [4.444, 0.857, 3.886], [6.976, 6.384, 1.496], [13.716, 5.229, 13.219], [2.41, 14.222, 0.345], [13.584, 11.865, 8.986], [1.403, 6.742, 11.215], [4.829, 10.761, 13.741], [11.112, 12.593, 4.561], [3.599, 5.079, 0.545], [3.276, 2.849, 12.234], [9.241, 4.894, 12.573], [10.832, 3.17, 4.022], [11.444, 10.293, 11.599], [8.736, 11.734, 13.485]], "Te": [[8.156, 8.617, 9.352], [3.146, 10.882, 2.451], [9.764, 2.662, 8.906], [5.578, 13.968, 12.853], [0.997, 13.645, 3.532], [4.887, 0.896, 8.629], [3.379, 3.813, 6.554], [9.577, 1.118, 13.467], [7.013, 3.255, 5.892], [12.662, 1.802, 1.327], [10.948, 7.764, 0.566], [12.813, 11.798, 1.0], [6.607, 12.558, 2.508]]}}, "run_times": ["melt and quench on a learned NEP in LAMMPS, and an anneal on PET-MAD-S 1.6, 6 runs (100 atoms): 1,169 to 2,449 s each on 4 vCPUs (AMD EPYC).", "r²SCAN+rVV10 relaxation in VASP, 6 runs (100 atoms): 470 to 2,065 s each on 16 vCPUs (AMD EPYC, Intel Xeon).", "r²SCAN response to a field in VASP, 2 runs (100 atoms): 2,005 to 2,971 s each on 16 vCPUs (AMD EPYC).", "r²SCAN+rVV10 force constants in VASP, 2 runs (100 atoms): 447 to 687 s each on 16 vCPUs (AMD EPYC, Intel Xeon).", "r²SCAN+rVV10 elastic constants in VASP, 6 runs (100 atoms): 681 to 1,031 s each on 16 vCPUs (AMD EPYC, Intel Xeon).", "HSE06 levels in VASP, 4 runs (100 atoms): 158 to 217 s each on 16 vCPUs (AMD EPYC).", "r²SCAN optical spectrum in VASP, 4 runs (100 atoms): 337 to 696 s each on 16 vCPUs (Intel Xeon).", "r²SCAN response to a field in VASP, with no result, 2 runs: 78 to 5,559 s each on 16 vCPUs (AMD EPYC)."]}